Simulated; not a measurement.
{"property": "binding of a point defect to a dislocation", "host": "SiC", "host_structure": "4H", "dislocation": "threading edge (a-type) dislocation", "burgers_vector": "1/3⟨11-20⟩, 3.08 Å long", "line": "[0001]", "glide_plane": "{1-100}", "form": "a bonding from a further search", "defect": "P in place of C", "series": ["Substitutes for C, and its vacancy, at the threading edge (a-type) dislocation in 4H-SiC, by defect", "P in place of C at the dislocations of 4H-SiC, by dislocation"], "definition": "The defect's energy in the perfect crystal less that at its best place found at the core, each over the same cell without it, so that a positive value means attraction. The defect is defined by the atoms added and removed, and may take any shape. The main value has the Fermi level at the middle of each method's own gap, and on each side the charge that HSE06 makes stable there, among those found. The cores' own bands keep their filling.", "cell": "A periodic cell of 480 atoms, 10.1 Å long along the line, has two straight dislocations of opposite sign. Each lies 14 Å from the nearest other, and the cell was strained to cancel its mean stress, except along the line. One dislocation takes the defect.", "method": "Plane-wave PAW DFT in our DFT code, at 0 K, with no vibrations or spin–orbit coupling. Every run has a cutoff of 330 eV (the middle of its fade, and below the program's default for many elements) and Gaussian smearing of 0.01 eV. r²SCAN relaxed the structures, at its own lattice. The values in HSE06 and a dielectric-dependent r²SCAN hybrid (15.1% exact exchange, which is 1/ε∞ in r²SCAN) are single points on those. Each supercell's energy follows our DFT code's search for lower electronic states, magnetic ones included. The reference is a perfect supercell of 480 atoms with the same length along the line. Forces are under 0.02 eV/Å, at the k-point (¼, ¼, ¼). Charged cells have Kumagai and Oba's correction, with r²SCAN's static permittivity (a mean of 10.0), and the two cells are aligned by the potential at the atoms farthest from the cores. A charge counts only where our own test finds its carriers bound to the defect, and not spread through the cell or along a core. A carrier that only a hybrid's own relaxation would trap is missed.", "search": "At the core the learned potential PET-MAD made 75 relaxations, from unlike sites and from random leaps. At each charge of the main search another learned potential relaxed 55 starts. DFT relaxed 16 structures: the lowest of those and some sites picked for their strain or bonding, and at other charges its own lowest and some with a bond opened. The perfect crystal was searched likewise, with 8 in DFT.", "known_errors": "This kind of calculation missed its small check against measurements. In Si, r²SCAN binds neutral O 44% and neutral B 90% more strongly than measured, and neutral Au 53% more weakly, though measurements average over sites. A weaker check of sites, mostly against images of nitride alloys, passed with 9 of 10: in eight cases in GaN, AlN and diamond (four from one experiment) r²SCAN puts the solute on the observed side of the core, as its size alone would, and in GaN it picks the dislocation that gathers more Al, but not the one that gathers more Mg. Binding energies in other hosts, and the charge levels, are unchecked. In 15 repeats, a cell with 1.8 times the atoms changed r²SCAN's binding by 0.025 eV (3%) on average, and by up to 0.08 eV (20%) for a charged dopant in GaAs. In 5, a longer line changed it by 0.016 eV (1%) on average. In 29 random cases, two searches from different seeds, one twice as wide and neither with exchanges of atoms, gave main values within 0.05 eV in 25. For a vacancy and an interstitial in SiC they differed by 0.6 and 0.7 eV (19 and 66%). In 6 cases the energy at some charge differed by over 0.1 eV, so the other charges and the levels are less sure. On 67 bindings in 14 semiconductors, r²SCAN in VASP differed by 0.024 eV (2%) on average, and at most by 0.18 eV (43%), for Cu in InP. That leaves out five in which VASP ended in another spin state, and those in which it gave no value. In 58 tests of r²SCAN, PBEsol and RPBE on small cells, these settings gave forces within 0.5% of those at 600 eV with the default cores.", "doubts": ["Some of these results are doubtful; see the notes after them."], "charge": {"at_the_core": 0, "in_the_perfect_crystal": 1}, "binding_energy_eV": {"r²SCAN": 4.02, "HSE06": 3.81, "dielectric-dependent r²SCAN hybrid": 3.91}, "agreement": "All find attraction. They span 0.21 eV, or 5% of their mean size.", "by_charge": {"+2": {"r²SCAN at the core": "1 C + 1 Si at 1.88–2.28 Å, 1.0 μB, but not stable while the clean core is neutral, so the core itself may hold these carriers", "r²SCAN in the perfect crystal": "not calculated"}, "+1": {"r²SCAN at the core": "4 Si + 1 C at 2.21–2.66 Å, 0.0 μB", "r²SCAN in the perfect crystal": "4 Si at 2.15 Å, 0.0 μB", "binding_eV": {"r²SCAN": 3.57, "HSE06": 3.59}}, "0": {"r²SCAN at the core": "4 Si + 1 C at 2.22–2.57 Å, 1.0 μB", "r²SCAN in the perfect crystal": "4 Si at 2.16 Å, 1.0 μB, and metastable, as freeing carriers to a band gains 0.11 eV"}, "−1": {"r²SCAN at the core": "4 Si + 1 C at 2.24–2.56 Å, 0.0 μB, but not stable while the clean core is neutral, so the core itself may hold these carriers", "r²SCAN in the perfect crystal": "4 Si at 2.16 Å, 0.0 μB, and metastable, as freeing carriers to a band gains 0.34 eV"}, "−3": {"r²SCAN at the core": "changes the other dislocation's bonds, probably by passing carriers to it", "r²SCAN in the perfect crystal": "leaves electrons in a band"}}, "charge_levels": {"about": "Transitions between the charges that count, in eV above the perfect crystal's valence edge, so with no shallow, hydrogen-like ones. HSE06 has only the charges that r²SCAN makes stable in or near its gap, at the core or in the crystal. The core's are given only within the window in which the clean core stays neutral, as judged by the clean array's bands and by opening or forming a bond to trap two carriers, with like trials of one. Here it's narrowed by a deeper trap, which separate runs found by relaxing a guest's charged form without the guest.", "r²SCAN": {"crystal's_gap": 2.61, "in_the_perfect_crystal": "none found", "window": [0.69, 1.22], "at_the_core": {"+1/0": 0.86}, "binding_eV_with_the_Fermi_level_at_the_window's_ends": [3.57, 3.94]}, "HSE06": {"crystal's_gap": 3.14, "in_the_perfect_crystal": "none found", "window": [0.97, 1.71], "at_the_core": {"+1/0": 1.35}, "binding_eV_with_the_Fermi_level_at_the_window's_ends": [3.59, 3.95]}}, "by_place": {"about": "r²SCAN's binding at each unlike place that it relaxed, with the charge +1 there and in the perfect crystal. The crystal has hexagonal and cubic sites, and the reference is the lower, so a place of the other sort includes their difference.", "columns": ["x from the core's middle (Å)", "y", "the clean site's volume (% over the crystal's)", "nearest atoms", "binding (eV)"], "rows": [[0.4, -0.6, 35.0, "4 Si + 1 C at 2.21–2.66 Å", 3.57], [0.5, -0.2, 35.0, "1 C + 2 Si at 1.95–2.41 Å", 3.46], [-0.6, 0.0, 17.8, "1 C + 2 Si at 1.81–2.26 Å", 2.59], [-0.3, 1.1, -4.9, "1 C + 3 Si at 1.79–2.20 Å", 1.1], [-5.7, 8.9, 0.2, "4 Si at 2.14–2.15 Å", -0.1, "between the dislocations"], [0.4, 3.8, -10.8, "4 Si at 2.06–2.13 Å", -1.61]]}, "structures_in_r²SCAN": {"about": "Of the main states. Atoms are given in Å from the guest, with z along the line, and at the core y normal to {1-100}. The crystal's nearest neighbours are 1.89 Å apart. A Löwdin charge depends on its basis, and suits only a comparison of the two places.", "clean_core": {"period_ang": 10.08, "in_10.08_ang_of_line": {"rings_of_3_4_5_or_7_atoms": {"4": 1, "5": 2, "7": 2}, "atoms_without_their_four_usual_neighbours": {"C bonded to 1 C and 3 Si": 2, "C bonded to 3 Si": 3, "Si bonded to 3 C": 3, "Si bonded to 3 C and 1 Si": 2}}, "shortest_and_longest_bonds_ang": {"Si–C": [1.74, 2.07], "Si–Si": [2.21, 2.21], "C–C": [1.63, 1.63]}, "least_and_greatest_bond_angle_deg": [81, 135]}, "at_the_core": {"ang_from_the_core's_middle": 0.7, "side": "away from the extra half-plane (stretched)", "clean_site's_Voronoi_volume_percent_over_the_crystal's": 35.0, "clean_site's_neighbours": {"Si": 3}, "electron's_potential_energy_at_the_clean_site_over_the_far_atoms'_eV": 0.42, "nearest_atoms": "4 Si + 1 C at 2.22–2.57 Å", "ang_off_its_site": 0.83, "host_atoms_that_moved_over_0.3_bonds": 1, "Lowdin_charge_e": -0.05, "moment_added_to_the_cell_muB": 1.0, "guest's_Hirshfeld_moment_muB": 0.06, "atoms": ["P 0.00 0.00 0.00", "Si 0.30 -0.01 -2.20", "Si 0.00 -2.22 0.54", "Si 2.30 0.62 0.52", "Si -2.42 0.64 0.48", "C -0.10 2.56 -0.24", "Si -0.12 2.45 -2.05", "C -0.01 -2.08 2.43", "C 2.28 0.51 2.38", "C 0.04 -2.01 -2.67", "C -2.37 0.50 2.34"]}, "in_the_perfect_crystal": {"nearest_atoms": "4 Si at 2.15 Å", "ang_off_its_site": 0.02, "host_atoms_that_moved_over_0.3_bonds": 0, "Lowdin_charge_e": -0.11, "moment_added_to_the_cell_muB": 0.0, "charge_correction_eV": 0.07, "atoms": ["P 0.00 0.00 0.00", "Si -1.75 -1.01 0.73", "Si 0.00 0.00 -2.15", "Si 1.75 -1.01 0.73", "Si 0.00 2.02 0.73", "C 0.00 -1.81 -2.53", "C 1.57 0.91 -2.53", "C -1.57 0.91 -2.53", "C -3.13 0.00 0.02", "C -1.57 2.71 0.02", "C 3.13 0.00 0.02", "C 1.57 -2.72 0.02", "C -1.57 -2.72 0.02", "C 1.57 2.71 0.02", "C 0.00 1.81 2.59", "Si 0.00 0.00 3.16", "C 1.57 -0.91 2.59", "C -1.57 -0.91 2.59"]}}, "notes_on_the_results": {"doubts": ["With the guest replaced by C again, the dislocation relaxed up to 1.02 eV below the clean cell in r²SCAN. In every method such a fall is taken off the binding of each state whose core has changed in that way, which the main one's hasn't. A state that is only about halfway there is unsure by the whole fall, and a level includes any difference between its two charges' falls.", "In r²SCAN the clean cell would itself take up charge at that Fermi level, so the neutral line isn't the true reference there.", "The cell's two cores are bonded differently, and the defect's has more dangling bonds than the other, so a better rebuilt core would probably bind less."]}, "run_times": ["r²SCAN relaxation of the host alone in the dipole's cell, with a search for lower electronic states, in our DFT code (480 atoms): 604 s on 16 vCPUs (AMD EPYC).", "a search of a defect's sites and shapes, with the learned potential PET-MAD, 2 runs (480 atoms): 259 to 264 s each on 16 vCPUs (AMD EPYC, Intel Xeon).", "r²SCAN relaxation of the defect in the dipole's cell, with a search for lower electronic states, in our DFT code, 16 runs (480 atoms): 17 to 31 s each on one H100.", "relaxations with a learned potential, and not DFT, 9 runs (480 atoms): 4 to 21 s each on one shared H100.", "r²SCAN relaxation of the host after the guest has left, in the dipole's cell, with a search for lower electronic states, in our DFT code, 7 runs (480 atoms): 17 to 28 s each on one H100.", "HSE06 single point of the defect in the dipole's cell, with a search for lower electronic states, in our DFT code, 4 runs (480 atoms): 23 to 27 s each on one H100.", "HSE06 single point of the host alone in the dipole's cell, with a search for lower electronic states, in our DFT code (480 atoms): 24 s on one H200.", "r²SCAN relaxation of carriers that the clean core traps, in the dipole's cell, with a search for lower electronic states, in our DFT code, 13 runs (480 atoms): 650 to 3,974 s each on 16 vCPUs (AMD EPYC, Intel Xeon).", "HSE06 single point of carriers that the clean core traps, in the dipole's cell, with a search for lower electronic states, in our DFT code, 2 runs (480 atoms): 26 to 27 s each on one H200.", "HSE06 single point of carriers that the clean core traps, in the dipole's cell, with a search for lower electronic states, in our DFT code, 4 runs (480 atoms): 965 to 1,802 s each on 16 vCPUs (AMD EPYC, AMD EPYC 9755, Intel Xeon).", "r²SCAN relaxation of the host after the guest has left, in the dipole's cell, with a search for lower electronic states, in our DFT code (480 atoms): 831 s on 16 vCPUs (Intel Xeon).", "dielectric-dependent r²SCAN hybrid single point of the defect in the dipole's cell, with a search for lower electronic states, in our DFT code (480 atoms): 39 s on one H100.", "dielectric-dependent r²SCAN hybrid single point of the host alone in the dipole's cell, with a search for lower electronic states, in our DFT code (480 atoms): 31 s on one H200.", "r²SCAN relaxation of the host alone in the perfect supercell, with a search for lower electronic states, in our DFT code (480 atoms): 204 s on 16 vCPUs (AMD EPYC).", "r²SCAN relaxation of the defect in the perfect supercell, with a search for lower electronic states, in our DFT code, 8 runs (480 atoms): 15 to 23 s each on one H100.", "HSE06 single point of the defect in the perfect supercell, with a search for lower electronic states, in our DFT code, 3 runs (480 atoms): 23 to 28 s each on one H100.", "HSE06 single point of the host alone in the perfect supercell, with a search for lower electronic states, in our DFT code (480 atoms): 27 s on one H100.", "dielectric-dependent r²SCAN hybrid single point of the defect in the perfect supercell, with a search for lower electronic states, in our DFT code (480 atoms): 30 s on one H100.", "dielectric-dependent r²SCAN hybrid single point of the host alone in the perfect supercell, with a search for lower electronic states, in our DFT code (480 atoms): 33 s on one H100."]}